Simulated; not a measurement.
{"material": "amorphous SiO₂/largely crystalline HfO₂ with an oxide layer of Nb", "family": "dipole layers between amorphous silica and largely crystalline hafnia", "design": {"dopant": "Nb", "codopant": null, "share": 50}, "added_cations_1e14_per_cm2": {"Nb": 7.26}, "method": "Learned potentials made this structure. NEP89 quenched the two films, and PET-MAD relaxed them, and then, with every mass set to 25 u, melted the middle of the stack at 5000 K, held it at 3200 K for 4.5 ps, cooled it to 1400 K in 9 ps and then to 100 K, and relaxed it. r²SCAN at 500 eV (PAW, Γ point, dipole correction) then relaxed it for up to 12 steps, towards 0.12 eV/Å. Atoms tagged 0 stayed where the potentials put them, and those tagged 2 moved as one body. The undoped stacks' and crystalline oxides' values were calculated beforehand in the DFT code, with the same PAW files. A threshold shift is the vacuum step of a blank, which is the same stack with a layer of HfO₂, less this stack's.", "check_against_measurements": "This method missed its check: for six elements, differences between mean shifts were 0.32 V off, where 0.25 was allowed and predicting no change gives 0.44. That supports a large change's direction, and not its size. The other quantities are unchecked. No measured shift was compared for Nb.", "limits": "There is no silicon channel, gate metal or fixed charge, and the layer was put at the interface by hand. The potentials have no explicit long-range electrostatics. PET-MAD's energies favour large dipoles more than r²SCAN's do, so it probably exaggerates differences between layers. The slab's free faces can set its gap. The melt's height is fixed by an assumed volume for each oxide, which the added thickness mostly repeats.", "note": "This is one small glass. Its step scatters from glass to glass by 0.6 to 1.2 V, depending on the layer, so only the mean of many is a prediction. A state's shares are as the DFT code divides it among the atoms, and another division would give other shares.", "zero_of_the_shifts": "The blank only adds HfO₂ to HfO₂, which should shift nothing, yet its vacuum step lies 0.26 ± 0.05 V from that of the stack with no layer, for an unknown cause. So the zero of these shifts is unsure by about that much, and those from the blank were mostly more negative than the measured ones. This layer's mean shift is negative from the blank and positive from the stack with no layer, so the calculation doesn't show which way it moves a threshold.", "threshold_shift_of_all_cells_V": {"mean": -0.194, "standard_error": 0.054, "cells": 128, "mean_from_the_stack_with_no_layer": 0.071}, "r2SCAN": {"vacuum_step_hafnia_less_silica_eV": -1.95, "slab_gap_eV": 3.295, "highest_filled_state_shares": {"O": 0.94, "Si": 0.0, "Hf": 0.04, "Nb": 0.02}, "lowest_empty_state_shares": {"O": 0.31, "Si": 0.0, "Hf": 0.05, "Nb": 0.63}, "threshold_shift_V": 0.585, "largest_force_left_eV_per_angstrom": 0.032, "dopants": {"Nb": {"effective_coordination_number": 4.62, "oxygen_bond_angstrom": 1.918, "share_of_its_oxygens_on_Si": 0.23, "share_of_its_oxygens_on_Hf": 0.48}}, "Si_O_Si_bridges": 43, "oxygens_on_one_Si": 10, "O_O_bonds": 0}, "structure_from_the_learned_potentials": {"cell_angstrom": [10.5, 10.5, 30.0], "elements": "O O O O O Si Si O Si Si Si Si O O O O O O Si O O O Si O Si Si O Si Si O O O O O O Si O O O O Si O O O O Si Si Si O O O Si Si Si O O O O O O O Si O O O Si O O Si Si O O Hf O O O Hf Hf O O O O Hf O O Hf O O Hf O Hf O O O Hf O O O O O Hf Hf O O O O O O O Hf O O O O O O O Hf Hf Hf Hf O O O O O Hf O O Hf Hf O O Hf Hf O O Hf Hf O Hf Hf O O Nb O O O Nb O O O Nb O Nb O O Nb O O Nb O O O Nb O Nb O O O O O", "tags": "0001110111010010110000111011001110100011000101001010110000100111100011111221121121211121112222111222211222222112111211222111222222121121121112211111111111111111111111111111", "positions_angstrom": [[0.65, 7.372, 8.8], [7.923, 1.244, 9.029], [8.606, 9.774, 6.016], [3.414, 8.693, 17.379], [3.285, 0.17, 10.881], [7.818, 6.796, 10.211], [7.054, 9.508, 6.458], [6.514, 7.265, 11.063], [7.912, 2.84, 9.379], [5.264, 6.603, 11.852], [3.577, 5.791, 7.391], [4.461, 9.104, 13.632], [9.646, 9.429, 8.324], [1.666, 3.479, 5.464], [9.007, 7.885, 10.313], [0.365, 2.667, 7.562], [0.772, 4.037, 15.871], [1.742, 5.238, 11.291], [6.63, 6.561, 7.194], [2.725, 1.775, 7.085], [2.504, 6.864, 6.792], [7.392, 6.573, 8.638], [5.334, 3.603, 11.22], [1.136, 0.808, 11.96], [7.391, 3.125, 14.299], [6.426, 0.661, 8.766], [5.67, 0.416, 10.128], [8.815, 4.097, 11.705], [10.016, 9.482, 6.755], [9.395, 3.806, 5.691], [9.056, 3.063, 10.482], [8.372, 5.478, 10.978], [5.237, 10.119, 12.607], [0.58, 0.2, 6.572], [3.34, 0.881, 17.284], [1.262, 1.297, 7.575], [8.175, 3.65, 8.004], [7.003, 2.709, 5.765], [7.684, 3.553, 12.742], [3.932, 6.615, 10.932], [0.353, 3.848, 6.415], [1.536, 0.612, 9.004], [5.041, 6.431, 7.483], [6.498, 3.354, 10.087], [3.737, 4.37, 6.645], [1.087, 4.91, 12.743], [5.783, 1.675, 6.074], [3.136, 2.977, 6.08], [10.19, 4.155, 12.504], [4.432, 2.27, 5.347], [5.007, 2.164, 11.944], [7.929, 3.869, 6.418], [3.087, 5.324, 10.403], [1.692, 0.123, 10.562], [6.676, 9.743, 8.031], [6.801, 7.912, 6.289], [5.627, 1.62, 7.708], [6.175, 0.134, 5.632], [4.97, 7.552, 13.185], [0.434, 5.36, 7.032], [0.163, 8.031, 6.339], [10.264, 8.516, 9.526], [0.817, 9.249, 10.516], [5.574, 4.998, 12.111], [0.685, 6.218, 13.596], [0.928, 6.899, 7.245], [2.892, 5.455, 8.822], [7.207, 5.324, 6.307], [4.755, 0.626, 11.421], [1.953, 3.277, 15.086], [3.922, 3.942, 10.51], [0.42, 8.909, 13.548], [10.256, 7.983, 19.344], [1.572, 0.188, 22.64], [10.316, 8.293, 24.65], [6.846, 6.539, 20.973], [6.895, 8.02, 19.333], [3.319, 1.604, 23.124], [3.399, 4.08, 20.784], [10.317, 1.372, 20.884], [6.82, 0.235, 24.595], [5.203, 6.159, 15.977], [10.317, 6.853, 23.127], [1.64, 1.511, 19.19], [1.576, 6.907, 19.102], [8.521, 5.218, 20.427], [5.067, 7.968, 22.836], [8.608, 9.242, 18.994], [3.28, 2.78, 19.317], [6.605, 8.376, 17.18], [5.068, 9.441, 24.225], [8.579, 5.439, 22.641], [3.318, 0.235, 24.596], [8.565, 7.965, 22.839], [9.578, 4.891, 16.401], [5.25, 9.443, 18.981], [3.375, 3.659, 15.852], [6.814, 8.294, 24.653], [5.068, 2.719, 22.833], [6.82, 5.484, 24.596], [5.068, 4.19, 24.224], [1.587, 5.364, 20.507], [10.324, 6.57, 20.938], [10.321, 5.484, 24.6], [3.318, 5.486, 24.598], [3.319, 8.295, 24.651], [8.579, 0.188, 22.641], [1.57, 5.438, 22.641], [10.32, 0.233, 24.598], [1.542, 0.0, 20.569], [8.571, 6.709, 19.042], [8.568, 2.716, 22.838], [3.323, 6.554, 20.949], [10.355, 9.282, 20.871], [3.32, 1.338, 21.01], [1.568, 7.966, 22.84], [6.659, 3.65, 17.332], [3.401, 7.906, 19.157], [3.317, 6.855, 23.125], [6.816, 6.855, 23.127], [1.568, 9.44, 24.226], [8.596, 3.659, 15.21], [6.835, 4.106, 20.054], [0.116, 1.642, 17.37], [5.073, 0.192, 22.64], [10.32, 3.044, 24.648], [8.569, 9.439, 24.226], [6.816, 3.045, 24.649], [1.571, 2.716, 22.836], [1.571, 4.19, 24.225], [8.549, 0.077, 20.545], [3.32, 3.044, 24.65], [1.085, 9.654, 15.843], [5.109, 5.265, 20.406], [6.817, 1.606, 23.125], [1.532, 3.942, 18.984], [6.86, 1.297, 20.975], [8.572, 4.19, 24.225], [5.122, 0.162, 20.6], [6.853, 9.309, 20.866], [4.852, 9.984, 17.018], [10.32, 1.603, 23.124], [5.069, 5.44, 22.639], [4.399, 4.27, 18.367], [0.985, 7.542, 14.966], [2.648, 7.234, 15.201], [10.486, 6.755, 16.403], [9.874, 0.707, 14.196], [10.436, 2.696, 19.197], [6.442, 0.906, 17.408], [10.199, 4.004, 20.678], [9.381, 4.12, 18.28], [6.817, 2.294, 18.553], [5.141, 6.814, 19.092], [1.465, 0.38, 17.171], [2.056, 3.899, 13.578], [7.931, 6.24, 15.851], [1.147, 0.089, 13.739], [8.585, 1.713, 19.117], [3.22, 9.348, 20.535], [8.196, 10.485, 13.719], [2.952, 9.687, 13.65], [1.068, 9.583, 18.641], [5.086, 1.819, 19.318], [6.7, 7.51, 15.567], [7.686, 8.707, 14.453], [5.03, 4.387, 16.386], [8.206, 10.442, 12.014], [5.972, 3.749, 14.847], [5.114, 9.204, 15.136], [1.81, 1.632, 15.049], [7.193, 1.503, 14.32]]}, "structure_after_r2SCAN": {"cell_angstrom": [10.5, 10.5, 30.0], "elements": "O O O O O Si Si O Si Si Si Si O O O O O O Si O O O Si O Si Si O Si Si O O O O O O Si O O O O Si O O O O Si Si Si O O O Si Si Si O O O O O O O Si O O O Si O O Si Si O O Hf O O O Hf Hf O O O O Hf O O Hf O O Hf O Hf O O O Hf O O O O O Hf Hf O O O O O O O Hf O O O O O O O Hf Hf Hf Hf O O O O O Hf O O Hf Hf O O Hf Hf O O Hf Hf O Hf Hf O O Nb O O O Nb O O O Nb O Nb O O Nb O O Nb O O O Nb O Nb O O O O O", "tags": "0001110111010010110000111011001110100011000101001010110000100111100011111221121121211121112222111222211222222112111211222111222222121121121112211111111111111111111111111111", "positions_angstrom": [[0.65, 7.372, 8.8], [7.923, 1.244, 9.029], [8.606, 9.774, 6.016], [3.732, 8.627, 17.074], [3.318, 0.111, 10.862], [7.882, 6.773, 10.185], [7.054, 9.508, 6.458], [6.601, 7.214, 11.072], [7.925, 2.83, 9.362], [5.338, 6.541, 11.803], [3.577, 5.791, 7.391], [4.63, 9.056, 13.524], [9.646, 9.429, 8.324], [1.666, 3.479, 5.464], [9.036, 7.887, 10.317], [0.365, 2.667, 7.562], [0.959, 3.972, 15.815], [1.833, 5.348, 11.369], [6.63, 6.561, 7.194], [2.725, 1.775, 7.085], [2.504, 6.864, 6.792], [7.392, 6.573, 8.638], [5.342, 3.567, 11.207], [1.198, 0.778, 11.939], [7.583, 3.008, 14.196], [6.426, 0.661, 8.766], [5.67, 0.42, 10.106], [8.927, 4.071, 11.62], [10.016, 9.482, 6.755], [9.395, 3.806, 5.691], [9.122, 3.037, 10.404], [8.477, 5.455, 10.917], [5.384, 10.061, 12.485], [0.58, 0.2, 6.572], [3.645, 0.827, 17.045], [1.262, 1.297, 7.575], [8.175, 3.65, 8.004], [7.003, 2.709, 5.765], [7.819, 3.536, 12.675], [4.038, 6.598, 10.857], [0.353, 3.848, 6.415], [1.536, 0.612, 9.004], [5.041, 6.431, 7.483], [6.519, 3.332, 10.094], [3.737, 4.37, 6.645], [1.159, 4.85, 12.76], [5.783, 1.675, 6.074], [3.136, 2.977, 6.08], [10.314, 4.073, 12.395], [4.432, 2.27, 5.347], [5.003, 2.134, 11.939], [7.929, 3.869, 6.418], [3.125, 5.332, 10.396], [1.724, 0.1, 10.534], [6.676, 9.743, 8.031], [6.801, 7.912, 6.289], [5.627, 1.62, 7.708], [6.175, 0.134, 5.632], [5.046, 7.481, 13.131], [0.434, 5.36, 7.032], [0.163, 8.031, 6.339], [10.277, 8.522, 9.517], [0.85, 9.234, 10.498], [5.616, 4.946, 12.104], [0.651, 6.01, 13.787], [0.928, 6.899, 7.245], [2.892, 5.455, 8.822], [7.207, 5.324, 6.307], [4.773, 0.604, 11.392], [2.112, 3.181, 15.0], [3.929, 3.93, 10.508], [0.73, 8.669, 13.386], [10.583, 7.686, 18.748], [1.92, -0.04, 22.277], [10.665, 8.065, 24.287], [7.2, 6.322, 20.612], [7.236, 7.811, 18.972], [3.668, 1.376, 22.761], [3.714, 3.864, 20.506], [10.666, 1.128, 20.578], [7.169, 0.007, 24.232], [5.459, 6.032, 15.771], [10.666, 6.625, 22.764], [1.938, 1.288, 18.895], [1.986, 6.706, 18.754], [8.86, 5.008, 20.048], [5.416, 7.74, 22.474], [8.94, 9.006, 18.592], [3.586, 2.562, 19.041], [6.942, 8.229, 16.852], [5.417, 9.213, 23.862], [8.928, 5.211, 22.278], [3.667, 0.007, 24.233], [8.914, 7.737, 22.476], [9.746, 4.807, 16.279], [5.592, 9.251, 18.666], [3.549, 3.525, 15.734], [7.163, 8.066, 24.29], [5.416, 2.491, 22.47], [7.168, 5.256, 24.233], [5.417, 3.962, 23.861], [1.951, 5.18, 20.153], [10.64, 6.325, 20.475], [10.67, 5.256, 24.237], [3.667, 5.258, 24.235], [3.668, 8.067, 24.288], [8.928, -0.04, 22.278], [1.919, 5.21, 22.278], [10.669, 0.005, 24.235], [1.839, -0.305, 20.212], [8.834, 6.462, 18.613], [8.917, 2.488, 22.475], [3.691, 6.351, 20.603], [10.682, 9.021, 20.436], [3.661, 1.118, 20.66], [1.916, 7.738, 22.477], [6.873, 3.522, 17.129], [3.776, 7.714, 18.789], [3.665, 6.627, 22.762], [7.164, 6.627, 22.764], [1.917, 9.212, 23.863], [8.782, 3.508, 15.147], [7.144, 3.87, 19.778], [0.384, 1.555, 17.12], [5.422, -0.036, 22.277], [10.669, 2.816, 24.285], [8.917, 9.211, 23.863], [7.165, 2.817, 24.286], [1.92, 2.488, 22.473], [1.919, 3.962, 23.862], [8.914, -0.217, 20.176], [3.669, 2.816, 24.287], [1.262, 9.521, 15.65], [5.43, 5.06, 20.069], [7.166, 1.378, 22.762], [1.832, 3.727, 18.698], [7.209, 1.091, 20.595], [8.92, 3.962, 23.862], [5.463, -0.022, 20.254], [7.217, 9.094, 20.515], [5.16, 9.94, 16.784], [10.668, 1.375, 22.761], [5.418, 5.212, 22.276], [4.667, 4.156, 18.165], [1.134, 7.465, 14.977], [2.784, 7.078, 15.096], [10.685, 6.831, 16.61], [9.954, 0.384, 14.075], [10.741, 2.476, 18.999], [6.824, 0.756, 17.18], [10.521, 3.747, 20.436], [9.566, 3.96, 18.126], [7.179, 2.151, 18.33], [5.496, 6.619, 18.737], [1.75, 0.341, 16.907], [2.17, 3.807, 13.498], [8.24, 6.145, 15.514], [1.266, -0.092, 13.645], [8.956, 1.489, 18.841], [3.552, 9.13, 20.179], [8.251, 10.355, 13.465], [3.145, 9.654, 13.609], [1.369, 9.413, 18.256], [5.41, 1.66, 19.01], [6.934, 7.359, 15.256], [7.836, 8.508, 14.039], [5.234, 4.269, 16.21], [8.36, 10.47, 11.77], [6.14, 3.596, 14.697], [5.419, 9.18, 14.942], [1.937, 1.529, 14.952], [7.362, 1.398, 14.16]]}, "run_times": ["melt and quench of 2 cells with the learned potential PET-MAD, 64 runs (172 atoms): 2,460 to 5,323 s each on 4 vCPUs (AMD EPYC, Intel Xeon).", "r²SCAN relaxation, 128 runs (172 atoms): 103 to 619 s each on 16 vCPUs (AMD EPYC, Intel Xeon).", "HSE06 single point, 4 runs (172 atoms): 422 to 573 s each on 16 vCPUs (AMD EPYC)."]}